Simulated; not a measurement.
{"series": "direct exchange between the top two layers, as the strain changes (dopant: Bi; crystal: Si; face: (001)-2×1; cover: none)", "what_changes": "the strain", "about": "These values are gathered from the members' own records, and the series may have further members that aren't given here. A pair of members is compared in the methods that have both. The methods disagree on it if two put it in opposite orders, each by more than any stated margin, and it's otherwise too close to tell if one is within that margin. Signs are counted likewise. A percentage is null where the mean size is within the margin. Agreement between methods doesn't show that they're right.", "quantities": [{"quantity": "the barrier from the lowest earlier minimum on the surface to the saddle, in eV", "methods_and_checks": ["Plane-wave PAW DFT on slabs in the DFT code, with no zero-point terms. A learned potential proposed the structures, r²SCAN+rVV10 converged them, and any other method is a single point on those. This sort of step hasn't been checked against measurements. Where 17 of our saddles' energies from the gas were set against experiments, mostly for small molecules on silicon and metals, r²SCAN+rVV10 was off by 0.38 eV on average (70% of their mean size), and too low in 16. On the same structures the error was 0.30 eV (55%) in rev-vdW-DF2, 0.28 eV (51%) in RPBE. RPBE has no dispersion term, so can put a state that dispersion binds, as it does a large adsorbed molecule, far too high. The methods' agreement is therefore also counted without it."], "members": [{"member": "strained by −3.0% in its plane", "note": "The program warned of one of its states in HSE06-D3(BJ).", "r²SCAN+rVV10": 0.52, "HSE06-D3(BJ)": 0.64, "rev-vdW-DF2": 0.45, "RPBE": 0.49}, {"member": "strained by −1.5% in its plane", "r²SCAN+rVV10": 0.57, "HSE06-D3(BJ)": 0.67, "rev-vdW-DF2": 0.46, "RPBE": 0.42}, {"member": "none", "r²SCAN+rVV10": 0.71, "HSE06-D3(BJ)": 0.84, "rev-vdW-DF2": 0.57, "RPBE": 0.52}, {"member": "strained by +1.5% in its plane", "note": "Its own record lists a doubt. In one of its states a bare dimer is flat, and the methods disagree on what that costs.", "r²SCAN+rVV10": 0.85, "HSE06-D3(BJ)": 0.92, "rev-vdW-DF2": 0.81, "RPBE": 0.74}, {"member": "strained by +3.0% in its plane", "note": "Its own record lists a doubt. In one of its states a bare dimer is flat, and the methods disagree on what that costs.", "r²SCAN+rVV10": 0.7, "HSE06-D3(BJ)": 0.76, "rev-vdW-DF2": 0.59, "RPBE": 0.49}], "agreement": {"margin": 0.03, "all methods but RPBE": {"on_each_member's_sign": {"agree": 5, "disagree": 0}, "on_each_pair's_order": {"agree": 8, "disagree": 0, "too_close_to_tell": 2}}, "all methods": {"on_each_member's_sign": {"agree": 5, "disagree": 0}, "on_each_pair's_order": {"agree": 6, "disagree": 1, "too_close_to_tell": 3}}, "HSE06-D3(BJ) against r²SCAN+rVV10": {"on_each_member's_sign": {"agree": 5, "disagree": 0}, "on_each_pair's_order": {"agree": 8, "disagree": 0, "too_close_to_tell": 2}, "mean_difference": 0.096, "mean_absolute_difference_as_percent_of_the_mean_size": 14.3, "mean_absolute_difference_in_changes_between_members_as_percent_of_their_mean_size": 23.7}, "rev-vdW-DF2 against r²SCAN+rVV10": {"on_each_member's_sign": {"agree": 5, "disagree": 0}, "on_each_pair's_order": {"agree": 8, "disagree": 0, "too_close_to_tell": 2}, "mean_difference": -0.094, "mean_absolute_difference_as_percent_of_the_mean_size": 14.0, "mean_absolute_difference_in_changes_between_members_as_percent_of_their_mean_size": 30.0}, "RPBE against r²SCAN+rVV10": {"on_each_member's_sign": {"agree": 5, "disagree": 0}, "on_each_pair's_order": {"agree": 6, "disagree": 1, "too_close_to_tell": 3}, "mean_difference": -0.138, "mean_absolute_difference_as_percent_of_the_mean_size": 20.6, "mean_absolute_difference_in_changes_between_members_as_percent_of_their_mean_size": 55.0}}}, {"quantity": "the largest rise on the whole way from the reactants to the products, any desorption included, in eV", "methods_and_checks": ["Plane-wave PAW DFT on slabs in the DFT code, with no zero-point terms. A learned potential proposed the structures, r²SCAN+rVV10 converged them, and any other method is a single point on those. This sort of step hasn't been checked against measurements. Where 17 of our saddles' energies from the gas were set against experiments, mostly for small molecules on silicon and metals, r²SCAN+rVV10 was off by 0.38 eV on average (70% of their mean size), and too low in 16. On the same structures the error was 0.30 eV (55%) in rev-vdW-DF2, 0.28 eV (51%) in RPBE. RPBE has no dispersion term, so can put a state that dispersion binds, as it does a large adsorbed molecule, far too high. The methods' agreement is therefore also counted without it."], "members": [{"member": "strained by −3.0% in its plane", "note": "The program warned of one of its states in HSE06-D3(BJ).", "r²SCAN+rVV10": 0.52, "HSE06-D3(BJ)": 0.64, "rev-vdW-DF2": 0.45, "RPBE": 0.49}, {"member": "strained by −1.5% in its plane", "r²SCAN+rVV10": 0.57, "HSE06-D3(BJ)": 0.67, "rev-vdW-DF2": 0.46, "RPBE": 0.42}, {"member": "none", "r²SCAN+rVV10": 0.71, "HSE06-D3(BJ)": 0.84, "rev-vdW-DF2": 0.57, "RPBE": 0.52}, {"member": "strained by +1.5% in its plane", "note": "Its own record lists a doubt. In one of its states a bare dimer is flat, and the methods disagree on what that costs.", "r²SCAN+rVV10": 0.85, "HSE06-D3(BJ)": 0.92, "rev-vdW-DF2": 0.81, "RPBE": 0.74}, {"member": "strained by +3.0% in its plane", "note": "Its own record lists a doubt. In one of its states a bare dimer is flat, and the methods disagree on what that costs.", "r²SCAN+rVV10": 0.7, "HSE06-D3(BJ)": 0.76, "rev-vdW-DF2": 0.59, "RPBE": 0.49}], "agreement": {"margin": 0.03, "all methods but RPBE": {"on_each_member's_sign": {"agree": 5, "disagree": 0}, "on_each_pair's_order": {"agree": 8, "disagree": 0, "too_close_to_tell": 2}}, "all methods": {"on_each_member's_sign": {"agree": 5, "disagree": 0}, "on_each_pair's_order": {"agree": 6, "disagree": 1, "too_close_to_tell": 3}}, "HSE06-D3(BJ) against r²SCAN+rVV10": {"on_each_member's_sign": {"agree": 5, "disagree": 0}, "on_each_pair's_order": {"agree": 8, "disagree": 0, "too_close_to_tell": 2}, "mean_difference": 0.096, "mean_absolute_difference_as_percent_of_the_mean_size": 14.3, "mean_absolute_difference_in_changes_between_members_as_percent_of_their_mean_size": 23.7}, "rev-vdW-DF2 against r²SCAN+rVV10": {"on_each_member's_sign": {"agree": 5, "disagree": 0}, "on_each_pair's_order": {"agree": 8, "disagree": 0, "too_close_to_tell": 2}, "mean_difference": -0.094, "mean_absolute_difference_as_percent_of_the_mean_size": 14.0, "mean_absolute_difference_in_changes_between_members_as_percent_of_their_mean_size": 30.0}, "RPBE against r²SCAN+rVV10": {"on_each_member's_sign": {"agree": 5, "disagree": 0}, "on_each_pair's_order": {"agree": 6, "disagree": 1, "too_close_to_tell": 3}, "mean_difference": -0.138, "mean_absolute_difference_as_percent_of_the_mean_size": 20.6, "mean_absolute_difference_in_changes_between_members_as_percent_of_their_mean_size": 55.0}}}, {"quantity": "the reaction energy, in eV", "methods_and_checks": ["Plane-wave PAW DFT on slabs in the DFT code, with no zero-point terms. A learned potential proposed the structures, r²SCAN+rVV10 converged them, and any other method is a single point on those. This sort of step hasn't been checked against measurements. Where 17 of our saddles' energies from the gas were set against experiments, mostly for small molecules on silicon and metals, r²SCAN+rVV10 was off by 0.38 eV on average (70% of their mean size), and too low in 16. On the same structures the error was 0.30 eV (55%) in rev-vdW-DF2, 0.28 eV (51%) in RPBE. RPBE has no dispersion term, so can put a state that dispersion binds, as it does a large adsorbed molecule, far too high. The methods' agreement is therefore also counted without it."], "members": [{"member": "strained by −3.0% in its plane", "r²SCAN+rVV10": -1.8, "HSE06-D3(BJ)": -1.7, "rev-vdW-DF2": -1.65, "RPBE": -1.7}, {"member": "strained by −1.5% in its plane", "r²SCAN+rVV10": -1.7, "HSE06-D3(BJ)": -1.61, "rev-vdW-DF2": -1.56, "RPBE": -1.6}, {"member": "none", "note": "The program warned of one of its states in HSE06-D3(BJ).", "r²SCAN+rVV10": -1.61, "HSE06-D3(BJ)": -1.55, "rev-vdW-DF2": -1.43, "RPBE": -1.49}, {"member": "strained by +1.5% in its plane", "note": "Its own record lists a doubt. In one of its states a bare dimer is flat, and the methods disagree on what that costs. The program warned of one of its states in HSE06-D3(BJ).", "r²SCAN+rVV10": -1.53, "HSE06-D3(BJ)": -1.45, "rev-vdW-DF2": -1.36, "RPBE": -1.43}, {"member": "strained by +3.0% in its plane", "note": "Its own record lists a doubt. In one of its states a bare dimer is flat, and the methods disagree on what that costs. The program warned of one of its states in HSE06-D3(BJ).", "r²SCAN+rVV10": -1.42, "HSE06-D3(BJ)": -1.34, "rev-vdW-DF2": -1.26, "RPBE": -1.3}], "agreement": {"margin": 0.03, "all methods but RPBE": {"on_each_member's_sign": {"agree": 5, "disagree": 0}, "on_each_pair's_order": {"agree": 10, "disagree": 0}}, "all methods": {"on_each_member's_sign": {"agree": 5, "disagree": 0}, "on_each_pair's_order": {"agree": 10, "disagree": 0}}, "HSE06-D3(BJ) against r²SCAN+rVV10": {"on_each_member's_sign": {"agree": 5, "disagree": 0}, "on_each_pair's_order": {"agree": 10, "disagree": 0}, "mean_difference": 0.082, "mean_absolute_difference_as_percent_of_the_mean_size": 5.1, "mean_absolute_difference_in_changes_between_members_as_percent_of_their_mean_size": 9.7}, "rev-vdW-DF2 against r²SCAN+rVV10": {"on_each_member's_sign": {"agree": 5, "disagree": 0}, "on_each_pair's_order": {"agree": 10, "disagree": 0}, "mean_difference": 0.16, "mean_absolute_difference_as_percent_of_the_mean_size": 9.9, "mean_absolute_difference_in_changes_between_members_as_percent_of_their_mean_size": 10.8}, "RPBE against r²SCAN+rVV10": {"on_each_member's_sign": {"agree": 5, "disagree": 0}, "on_each_pair's_order": {"agree": 10, "disagree": 0}, "mean_difference": 0.108, "mean_absolute_difference_as_percent_of_the_mean_size": 6.7, "mean_absolute_difference_in_changes_between_members_as_percent_of_their_mean_size": 6.5}}}]}